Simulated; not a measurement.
{"formula": "Ta9NbSeS3", "space_group": "P4mm", "property": "Bader charges", "method": {"name": "r²SCAN+rVV10, with Bader's analysis of the density", "program": "our DFT code", "known_error": "In our tests on over 100 crystals, our DFT code's and VASP's mean charges of an element differed by 0.01 e in the median, and by about 0.3 e at most, in perchlorates, where our DFT code's match a calculation with all the electrons."}, "notes": ["Sites are numbered by element in the order of the structure's list, and are given only where an element's atoms differ by 0.05 e or more.", "A Bader charge is not an oxidation state: in a salt it's usually smaller, and in an alloy it also counts how the atoms share the space.", "Our own script averages the atoms' charges, and gives any maximum of the density on a bond between two like atoms of a non-metal or metalloid to those atoms.", "Electrons between the atoms, as in an electride, count as an atom's unless the density has a maximum there.", "The values leave out spin–orbit coupling."], "structure": {"cell": {"a": 3.312, "c": 22.214}, "sites": [["Ta", "1a", 0, 0, 0], ["Ta", "1a", 0, 0, 0.1451], ["Ta", "1a", 0, 0, 0.4105], ["Ta", "1a", 0, 0, 0.5612], ["Ta", "1a", 0, 0, 0.7085], ["Ta", "1b", 0.5, 0.5, 0.0722], ["Ta", "1b", 0.5, 0.5, 0.4886], ["Ta", "1b", 0.5, 0.5, 0.6338], ["Ta", "1b", 0.5, 0.5, 0.9232], ["Nb", "1b", 0.5, 0.5, 0.2246], ["Se", "1b", 0.5, 0.5, 0.764], ["S", "1a", 0, 0, 0.2659], ["S", "1a", 0, 0, 0.8793], ["S", "1b", 0.5, 0.5, 0.3673]], "relaxed_in": "r²SCAN+rVV10", "starting_structure": "a calculated one, made by putting other elements into a structure from the Materials Project or the Crystallography Open Database and relaxing it with the learned potential PET-OMat"}, "values": {"mean_charges_e": {"Ta": 0.4, "Nb": 0.85, "Se": -0.95, "S": -1.16}, "charges_of_unlike_sites_e": {"Ta1": 0.25, "Ta2": 0.21, "Ta3": 0.82, "Ta4": 0.21, "Ta5": 0.62, "Ta6": 0.19, "Ta7": 0.25, "Ta8": 0.22, "Ta9": 0.81}, "mean_basin_volumes_Å3": {"Ta": 16.6, "Nb": 15.0, "Se": 22.1, "S": 19.0}}, "ground_state": {"method": "r²SCAN+rVV10", "program": "our DFT code", "energy_above_hull_meV_per_atom": 29, "magnetic_order": "none"}, "run_times": {"this_property": ["Our DFT code, r²SCAN+rVV10 single point with Bader charges (14 atoms, 484 k-points): 35 s on 16 vCPUs (AMD EPYC)."]}}